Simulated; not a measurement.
{"formula": "Tl2ThTe3", "space_group": "C2/m", "property": "Bader charges", "method": {"name": "r²SCAN+rVV10, with Bader's analysis of the density", "program": "our DFT code", "known_error": "In our tests on over 100 crystals, our DFT code's and VASP's mean charges of an element differed by 0.01 e in the median, and by about 0.3 e at most, in perchlorates, where our DFT code's match a calculation with all the electrons."}, "notes": ["Sites are numbered by element in the order of the structure's list, and are given only where an element's atoms differ by 0.05 e or more.", "A Bader charge is not an oxidation state: in a salt it's usually smaller, and in an alloy it also counts how the atoms share the space.", "Our own script averages the atoms' charges, and gives any maximum of the density on a bond between two like atoms of a non-metal or metalloid to those atoms.", "The values leave out spin–orbit coupling.", "The remaining notes are on the crystal's structure and ground state.", "The gap in r²SCAN+rVV10 is typically 20 to 30% too narrow, by our tests.", "With spin–orbit coupling a gap in r²SCAN+rVV10 is usually too narrow, so it needn't be nearer the real one than the gap without."], "values": {"mean_charges_e": {"Tl": 0.47, "Th": 2.02, "Te": -0.99}, "charges_of_unlike_sites_e": {"Tl1": 0.48, "Tl2": 0.42, "Tl3": 0.49}, "mean_basin_volumes_Å3": {"Tl": 32.5, "Th": 24.6, "Te": 43.9}}, "structure": {"cell": {"a": 8.065, "b": 13.786, "c": 8.372, "beta": 108.04}, "sites": [["Tl", "2a", 0, 0, 0], ["Tl", "2d", 0, 0.5, 0.5], ["Tl", "4g", 0, 0.3443, 0], ["Th", "4h", 0, 0.1687, 0.5], ["Te", "4i", 0.2139, 0, 0.7172], ["Te", "8j", 0.2422, 0.18, 0.269]], "relaxed_in": "r²SCAN+rVV10", "starting_structure": "a calculated one from the Alexandria database"}, "ground_state": {"method": "r²SCAN+rVV10", "program": "our DFT code", "energy_above_hull_meV_per_atom": 0, "magnetic_order": "none"}, "run_times": {"this_property": ["Our DFT code, r²SCAN+rVV10 single point with Bader charges (12 atoms, 100 k-points): 25 s on 16 vCPUs (Intel Xeon)."]}}